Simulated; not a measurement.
{"formula": "Na6Si3OS8", "space_group": "P2_1/c", "property": "formation and cohesive energy", "units": {"formation energy": "eV per atom", "cohesive energy": "eV per atom"}, "notes": ["These energies are for 0 K, without zero-point motion, and without spin–orbit coupling unless their method names it.", "The starting structure is a measured one from the Crystallography Open Database, with 72 atoms in the primitive cell.", "A method without structure_from relaxed the crystal itself. Its time sums all of its runs on this crystal, with any search of magnetic orders. A method with structure_from starts from that ground state, whose runs its time leaves out, and so does one with relaxed_again_from, which then relaxes the crystal by its own method. Runs on elements and free atoms, which many crystals share, are mostly left out too. Machines differ, so like runs' times can differ severalfold. K-points are counted before symmetry."], "calculated": {"the local density approximation": [{"method": "LDA", "program": "our DFT code", "notes": ["Its PAW files were made for PBE, and in tests two programs' LDA formation energies typically differed by 0.01 eV per atom, and by 0.02 in oxides."], "values": {"formation energy": -1.255}, "vCPU_hours": 1.2, "longest_run": "Our DFT code, LDA single point with band energies (72 atoms, 8 k-points, bands at 28 k-points): 1.7 min on 16 vCPUs (Intel Xeon)"}], "GGAs": [{"method": "BLYP", "program": "our DFT code", "values": {"formation energy": -1.272}, "vCPU_hours": 1.5, "longest_run": "Our DFT code, BLYP single point with band energies (72 atoms, 6 k-points, bands at 73 k-points): 2.8 min on 16 vCPUs (AMD EPYC)"}, {"method": "PBE", "program": "VASP 6.6.1", "values": {"formation energy": -1.202}}, {"method": "PBE", "program": "our DFT code", "values": {"formation energy": -1.205}, "vCPU_hours": 1.2, "longest_run": "Our DFT code, PBE relaxation (72 atoms, 8 k-points, 8 steps): 84 s on 16 vCPUs (AMD EPYC)"}, {"method": "PBEsol", "program": "our DFT code", "values": {"formation energy": -1.211}, "vCPU_hours": 1.5, "longest_run": "Our DFT code, PBEsol single point (72 atoms, 8 k-points, spin-polarised): 1.7 min on 16 vCPUs (Intel Xeon)"}, {"method": "PBEsol", "program": "VASP 6.6.1", "values": {"formation energy": -1.208}}, {"method": "revPBE", "program": "our DFT code", "values": {"formation energy": -1.168}, "vCPU_hours": 1.4, "longest_run": "Our DFT code, revPBE single point with band energies (72 atoms, 6 k-points, bands at 73 k-points): 2.4 min on 16 vCPUs (Intel Xeon)"}, {"method": "RPBE", "program": "our DFT code", "values": {"formation energy": -1.166}, "vCPU_hours": 1.6, "longest_run": "Our DFT code, RPBE single point (72 atoms, 8 k-points, spin-polarised): 97 s on 16 vCPUs (Intel Xeon)"}], "GGAs with dispersion forces": [{"method": "BEEF-vdW", "program": "VASP 6.6.1", "values": {"formation energy": -1.241}}, {"method": "optB86b-vdW", "program": "VASP 6.6.1", "values": {"formation energy": -1.256}}, {"method": "optB88-vdW", "program": "VASP 6.6.1", "values": {"formation energy": -1.296}}, {"method": "PBE+D3", "program": "our DFT code", "values": {"formation energy": -1.253}, "vCPU_hours": 1.2, "longest_run": "Our DFT code, PBE+D3 single point with band energies (72 atoms, 8 k-points, bands at 28 k-points): 64 s on 16 vCPUs (Intel Xeon)"}, {"method": "rev-vdW-DF2", "program": "VASP 6.6.1", "values": {"formation energy": -1.247}}, {"method": "revPBE+D3", "program": "our DFT code", "values": {"formation energy": -1.275}, "vCPU_hours": 1.4, "longest_run": "Our DFT code, revPBE+D3 single point with band energies (72 atoms, 8 k-points, bands at 28 k-points): 66 s on 16 vCPUs (Intel Xeon)"}, {"method": "rVV10", "program": "VASP 6.6.1", "values": {"formation energy": -1.25}}, {"method": "vdW-DF-cx", "program": "VASP 6.6.1", "values": {"formation energy": -1.239}}, {"method": "vdW-DF2", "program": "VASP 6.6.1", "values": {"formation energy": -1.321}}, {"method": "vdW-DF3-opt2", "program": "VASP 6.6.1", "values": {"formation energy": -1.247}}], "meta-GGAs": [{"method": "LAK", "program": "VASP 6.6.1", "values": {"formation energy": -1.39}}, {"method": "MS2", "program": "VASP 6.6.1", "values": {"formation energy": -1.294}}, {"method": "revTPSS", "program": "VASP 6.6.1", "notes": ["In our tests this functional took one or more elements, which it isn't run on, to energies that seem too low by over 0.1 eV per atom. A compound could do the same."], "values": {"formation energy": -1.265}}, {"method": "r²SCAN", "program": "our DFT code", "values": {"formation energy": -1.378, "cohesive energy": 3.99}, "vCPU_hours": 1.7, "longest_run": "Our DFT code, r²SCAN single point with band energies (72 atoms, 8 k-points, bands at 28 k-points): 1.8 min on 16 vCPUs (Intel Xeon)"}, {"method": "r²SCAN", "program": "VASP 6.6.1", "values": {"formation energy": -1.384, "cohesive energy": 3.98}}, {"method": "r²SCAN", "program": "ABINIT 10.8.3", "notes": ["With this program's PAW files, the formation energies of some oxides, nitrides and fluorides lay 0.04 to 0.07 eV per atom from another program's in tests."], "values": {"formation energy": -1.382}}, {"method": "r²SCAN+D3", "program": "our DFT code", "values": {"formation energy": -1.397}, "vCPU_hours": 1.3, "longest_run": "Our DFT code, r²SCAN+D3 single point with band energies (72 atoms, 8 k-points, bands at 31 k-points): 80 s on 16 vCPUs (Intel Xeon)"}, {"method": "r²SCAN+D4", "program": "our DFT code", "values": {"formation energy": -1.378}, "vCPU_hours": 1.6, "longest_run": "Our DFT code, r²SCAN+D4 single point with band energies (72 atoms, 8 k-points, bands at 28 k-points): 88 s on 16 vCPUs (AMD EPYC)"}, {"method": "r²SCAN+rVV10", "program": "our DFT code", "values": {"formation energy": -1.378, "cohesive energy": 4.08}, "vCPU_hours": 1.5, "longest_run": "Our DFT code, r²SCAN+rVV10 single point with band energies (72 atoms, 8 k-points, bands at 15 k-points): 72 s on 16 vCPUs (Intel Xeon)"}, {"method": "SCAN", "program": "VASP 6.6.1", "values": {"formation energy": -1.388}}], "hybrid functionals": [{"method": "B3LYP", "program": "our DFT code", "values": {"formation energy": -1.374}, "vCPU_hours": 4.1, "longest_run": "Our DFT code, B3LYP relaxation (72 atoms, 4 k-points, 8 steps): 2.7 min on 32 vCPUs (AMD EPYC)"}, {"method": "HSE06", "program": "our DFT code", "values": {"formation energy": -1.304}, "vCPU_hours": 4.3, "longest_run": "Our DFT code, r²SCAN single point with band energies (72 atoms, 8 k-points, bands at 28 k-points): 3.0 min on 16 vCPUs (Intel Xeon)"}, {"method": "HSE06", "program": "VASP 6.6.1", "values": {"formation energy": -1.297}}, {"method": "HSE06+D3", "program": "our DFT code", "values": {"formation energy": -1.362}, "vCPU_hours": 3.5, "longest_run": "Our DFT code, HSE06+D3 relaxation (72 atoms, 4 k-points, 7 steps): 2.0 min on 32 vCPUs (AMD EPYC)"}, {"method": "HSEsol", "program": "our DFT code", "values": {"formation energy": -1.317}, "vCPU_hours": 15, "longest_run": "Our DFT code, HSEsol relaxation (72 atoms, 4 k-points, 5 steps): 13 min on 32 vCPUs (AMD EPYC)"}, {"method": "PBE0", "program": "our DFT code", "values": {"formation energy": -1.313}, "vCPU_hours": 3.3, "longest_run": "Our DFT code, PBE0 relaxation (72 atoms, 4 k-points, 6 steps): 1.9 min on 32 vCPUs (AMD EPYC)"}, {"method": "r²SCAN0", "program": "our DFT code", "values": {"formation energy": -1.426}, "vCPU_hours": 4.8, "longest_run": "Our DFT code, r²SCAN0 relaxation (72 atoms, 4 k-points, 6 steps): 3.7 min on 32 vCPUs (AMD EPYC)"}, {"method": "r²SCANh", "program": "our DFT code", "values": {"formation energy": -1.398}, "vCPU_hours": 4.5, "longest_run": "Our DFT code, r²SCANh relaxation (72 atoms, 4 k-points, 5 steps): 2.6 min on 32 vCPUs (AMD EPYC)"}]}, "without_a_value": [{"methods": ["AM05 in VASP"], "why": "It ran, and gave no value of this that we count. Its report says: Elemental O couldn't be calculated in AM05, so there is no formation energy."}, {"methods": ["r²SCAN-L in VASP"], "why": "Our set-up doesn't run it."}, {"methods": ["OFR2 in VASP"], "why": "Our set-up doesn't run it."}]}